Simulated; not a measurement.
{"formula": "AcMnGeO5", "space_group": "C2/c", "property": "Bader charges", "method": {"name": "r²SCAN+U (U = 1.7 eV on Mn), with Bader's analysis of the density", "program": "our DFT code", "known_error": "In our tests on over 100 crystals, our DFT code's and VASP's mean charges of an element differed by 0.01 e in the median, and by about 0.3 e at most, in perchlorates, where our DFT code's match a calculation with all the electrons."}, "notes": ["Sites are numbered by element in the order of the structure's list, and are given only where an element's atoms differ by 0.05 e or more.", "A Bader charge is not an oxidation state: in a salt it's usually smaller, and in an alloy it also counts how the atoms share the space.", "Our own script averages the atoms' charges, and gives any maximum of the density on a bond between two like atoms of a non-metal or metalloid to those atoms.", "The values leave out spin–orbit coupling.", "The remaining notes are on the crystal's structure and ground state.", "In our tests on oxides, the gap in r²SCAN with a U missed measured ones by 0.5 eV on average, and was about as often too wide as too narrow.", "r²SCAN+U can choose the wrong magnetic order, or give one to a crystal that really has none."], "values": {"mean_charges_e": {"Mn": 1.86, "Ac": 2.37, "Ge": 2.4, "O": -1.32}, "charges_of_unlike_sites_e": {"O1": -1.24, "O2": -1.33, "O3": -1.36}, "mean_basin_volumes_Å3": {"Mn": 8.4, "Ac": 20.7, "Ge": 7.9, "O": 13.9}}, "structure": {"cell": {"a": 7.002, "b": 9.241, "c": 6.934, "beta": 108.46}, "sites": [["Mn", "4a", 0, 0, 0], ["Ac", "4e", 0, 0.3423, 0.25], ["Ge", "4e", 0, 0.6996, 0.25], ["O", "4e", 0, 0.071, 0.25], ["O", "8f", 0.1149, 0.1907, 0.6096], ["O", "8f", 0.1599, 0.4136, 0.9353]], "relaxed_in": "r²SCAN+U (U = 1.7 eV on Mn)", "starting_structure": "a guess, made by putting other elements into another crystal's structure, and relaxing or resizing it with learned potentials"}, "ground_state": {"method": "r²SCAN+U", "program": "our DFT code", "energy_above_hull_meV_per_atom": 0, "magnetic_order": "antiferromagnetic"}, "notes_on_the_results": {"notes": ["The remaining notes are on the crystal's structure and ground state.", "The crystal's relaxation began in space group P-1 with 16 atoms in the primitive cell, and ended within 0.03 Å of the higher symmetry of space group C2/c."]}, "run_times": {"this_property": ["Our DFT code, r²SCAN+U single point with Bader charges (32 atoms, 96 k-points, spin-polarised): 2.0 min on 16 vCPUs (Intel Xeon)."]}}